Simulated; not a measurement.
{"formula": "CaAuIn6", "space_group": "P4/mmm", "property": "orbital make-up of the electronic states", "method": {"name": "r²SCAN, with Löwdin's projections of the states", "program": "our DFT code", "known_error": "In our tests on 61 crystals, our DFT code and VASP agreed within 0.05 eV on a centre and 1 point on a share nine times in ten, but another choice of orbitals often changes a share by 10 to 60% of itself, and typically moves a centre by 0.1 eV, or by 0.3 for an early metal's d and 0.7 for a metal's p."}, "notes": ["Our DFT code projects the states on free atoms' orbitals, made orthogonal by Löwdin's method, and our own script averages over energy, so counts and shares are approximate.", "A shell's centre is the mean energy of the middle 80% of its filled states, over all its element's atoms, and its marks are the means around their 10% and 90% points. Its count includes its share of the bonds, so a formally empty shell has one too.", "Energies are from the Fermi level, and states are counted down to −12 eV, or −17 for In 5s and In 5p. A shell may have gaps between its marks, so its centre is a mean and needn't be a level. Weight in a distant band can pull a mark far out, and the centre too.", "Densities of states are of both spins, and are converged to about 5%, except beside narrow peaks and in dips. Those at the Fermi level are averaged over about 0.1 eV, so beside a steep edge they take in its tail.", "The rest of the states lies in shells that aren't named, such as most elements' outer s, or in no orbital, as between the atoms. Most metals' empty p shells aren't projected on, so their neighbours' counts and shares take in part of that weight.", "The empty d shell of Ca is projected on for the shares, and not for the counts.", "The d shell of Ca is wide enough to take in part of the neighbours' states, so its weight at the Fermi level can be too high.", "These states are calculated without spin–orbit coupling, which would split Au 5d and In 5p."], "values": {"filled_shells": {"Au 5d": {"electrons_per_atom": 9.5, "centre_eV": -5.47, "lower_mark_eV": -6.4, "upper_mark_eV": -4.3}, "In 5s": {"electrons_per_atom": 1.1, "centre_eV": -5.9, "lower_mark_eV": -9.0, "upper_mark_eV": -1.7}, "In 5p": {"electrons_per_atom": 2.2, "centre_eV": -3.37, "lower_mark_eV": -7.6, "upper_mark_eV": -0.7}}, "states_at_the_fermi_level_per_eV_per_atom": 0.29, "mean_states_per_eV_per_atom_in_ranges_from_the_fermi_level": {"−1.5 to 0 eV": 0.34, "−0.3 to 0 eV": 0.32, "0 to 0.3 eV": 0.27, "0 to 1.5 eV": 0.44}, "shares_at_the_fermi_level_percent": {"In 5p": 64, "In 5s": 20, "Ca 3d": 8, "Au 5d": 2, "the rest": 6}, "states_at_the_fermi_level_per_eV_per_atom_of_its_element": {"Ca 3d": 0.19, "Au 5d": 0.048, "In 5s": 0.075, "In 5p": 0.24}}, "structure": {"cell": {"a": 4.706, "c": 9.501}, "sites": [["Ca", "1a", 0, 0, 0], ["Au", "1b", 0, 0, 0.5], ["In", "2h", 0.5, 0.5, 0.1447], ["In", "4i", 0, 0.5, 0.33]], "relaxed_in": "r²SCAN", "starting_structure": "a calculated one from the Alexandria database"}, "ground_state": {"method": "r²SCAN", "program": "our DFT code", "energy_above_hull_meV_per_atom": 52, "magnetic_order": "none"}, "notes_on_the_results": {"notes": ["Within 1.5 eV of the Fermi level the density of states, per eV and atom and averaged over about 0.1 eV, is highest (0.61) at +1.30 eV. Within 1.5 eV of the Fermi level it is lowest (0.26) at +0.10 eV."]}, "run_times": {"this_property": ["Our DFT code, r²SCAN single point with density of states, 2 runs (8 atoms, 256 k-points, 1,372-point k-mesh for the density of states): 14 to 16 s each on 16 vCPUs (AMD EPYC).", "Of these, the runs added for the analysis of the shells (methods run: r²SCAN) used 3.7 vCPU-minutes.", "Of these, the runs added for the analysis of the Fermi level (methods run: r²SCAN) used 4.3 vCPU-minutes.", "A calculation may also rest on runs that weren't added for it."]}}